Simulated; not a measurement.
{"formula": "ScRu3Sn2", "space_group": "P-3m1", "property": "optical response and colour of a metal", "method": {"name": "r²SCAN", "program": "dft", "known_error": "In our tests on 21 metals, its reflectance near 633 nm missed the measured one by 4 percentage points in the median, but by 19 to 28 in copper, TiN and AuAl₂, and in an earlier test by 38 in VN."}, "notes": ["The spectrum is that of independent particles, without local fields or spin–orbit coupling. The free electrons' damping isn't calculated, but taken as 0.1 eV. The transitions between bands are smeared by 0.1 eV, and their lifetimes, which would smooth peaks and dips, are left out.", "A reflectance is a flat surface's at normal incidence, and the colour is that of its mirror reflection in daylight. They and ε are means over polarisations. The film is free-standing and has that mean ε, and the sunlight is AM1.5G. The sphere is far smaller than the wavelength, and a value for a range is a mean over photon energy. The dip is the lowest clear local minimum from 390 to 750 nm, and its place is only rough.", "The lowest plasmon is taken as the first energy at which ε₁ rises through zero with an ε₂ under 2, or under 5 if that zero is sharp. The strongest peak of energy loss can lie far higher. Over 8 eV ε₁ often grazes zero, so the plasmon can be many eV wide, and another zero could have counted. Its energy hasn't been tested against measurement."], "values": {"unscreened_plasma_energy_of_free_electrons_eV": 3.23, "least_unscreened_plasma_energy_over_polarisations_eV": 2.09, "polarisation_of_plasmon_and_onset": "across c", "lowest_plasmon_eV": 19.35, "interband_onset_eV": null, "reflectance_percent": {"450 nm": 44, "550 nm": 46, "633 nm": 47, "650 nm": 46}, "permittivity_at_633_nm": {"ε1": 12, "ε2": 18}, "dip_in_reflectance": {"wavelength_nm": 430, "reflectance_percent": 43}, "interband_ε2": {"0.5 eV": 41, "0.75 eV": 22, "1 eV": 16, "1.25 eV": 15, "1.5 eV": 16, "2 eV": 18, "3 eV": 15, "5 eV": 11}, "colour_CIELAB": {"L*": 74, "a*": 1, "b*": 3, "C*": 3}, "sunlight_absorbed_by_an_opaque_piece_percent": 52, "daylight_through_a_10_nm_film_percent": 26, "width_of_hyperbolic_range_eV": 0.0, "absorption_of_a_small_sphere_in_water_um2_per_um3": {"400 to 700 nm": 11, "700 to 1350 nm": 5.5}, "mean_interband_ε2_from_800_to_2500_nm": 19}, "structure": {"cell": {"a": 4.516, "c": 11.037}, "sites": [["Sc", "2d", "1/3", "2/3", 0.1666], ["Ru", "2c", 0, 0, 0.256], ["Ru", "2d", "1/3", "2/3", 0.4233], ["Ru", "2d", "1/3", "2/3", 0.9183], ["Sn", "1a", 0, 0, 0], ["Sn", "1b", 0, 0, 0.5], ["Sn", "2d", "1/3", "2/3", 0.6755]], "relaxed_in": "r²SCAN", "starting_structure": "a guess, made by putting other elements into another crystal's structure, and relaxing or resizing it with learned potentials"}, "ground_state": {"method": "r²SCAN", "program": "dft", "energy_above_hull_meV_per_atom": 0, "magnetic_order": "none"}, "notes_on_the_results": {"notes": ["The free electrons' plasma energy is 3.23 eV (3.7 across c and 2.1 along c). The plasmon is given for light polarised across c, where the crystal conducts best. That polarisation's ε₁ first rises through zero at 0.98 eV, but with an ε₂ of 16 that is too damped to count as a plasmon. The lowest zero that is sharp, or has little loss, is the plasmon at 19.35 eV.", "Up to 8 eV, the mean ε₂ of the transitions between bands has local peaks of 19 at 2.1 eV and 19 at 3.4 eV. For light polarised across c, the ε₂ of the transitions between bands is already over 1 at 0.3 eV, the lowest energy that is looked at, so no onset is given. A clear window, in which it stays under 1 just above the plasmon, is looked for only where the plasmon lies under 5 eV.", "The absorption of a small sphere of it in water has no strong, clear peak between 0.5 and 5 eV, but rises to 46 μm² per μm³ by 5 eV. The sphere's plasmon needs ε₁ near −3.5 and a small ε₂.", "From 4.33 eV to 4.74 eV, ε₁ is negative for one polarisation and positive for another, and that is the widest of several such stretches. But to count as hyperbolic it has to be larger in size than ε₂ in both, and no such range is 0.05 eV wide. Within that stretch it comes nearest at 4.70 eV, where ε is −0.83 + 13i across c and 0.94 + 15i along c."]}, "run_times": {"this_property": ["r²SCAN single point with independent-particle optics (12 atoms, 400 k-points, 187 bands, k·p interpolation between the k-points): 2.5 min on 4 vCPUs (AMD EPYC)."]}}